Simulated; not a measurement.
{"series": "Reductive elimination of H–OiPr from MH2(OiPr), in the gas", "what_changes": "the central atom, M", "about": "These values are gathered from the members' own records, and the series may have further members that aren't given here. A pair of members is compared in the methods that have both. The methods disagree on it if two put it in opposite orders, each by more than any stated margin, and it's otherwise too close to tell if one is within that margin. Signs are counted likewise. A percentage is null where the mean size is within the margin. Agreement between methods doesn't show that they're right.", "quantities": [{"quantity": "the reaction's enthalpy at 298 K, in kJ/mol", "methods_and_checks": ["Single points, in Gaussian bases, on PBE0-D3(BJ) structures, with shared vibrational and spin–orbit terms. CCSD(T) is in a triple-zeta basis, with MP2's correction to quadruple zeta. A member may never have been made. The check that follows covers only the members that are marked as within it. On 16 measured enthalpies of reductive elimination (of H2, CH4, SiH4 or a halogen, mostly from groups 13 and 14), ωB97M-V is off by a mean of 11 kJ/mol (3.7%), and passes the marks that were set beforehand."], "members": [{"member": "BH2(OiPr)", "note": "The DFT code warned of BH in r²SCAN-D4 (unstable start), so that method's value is less sure.", "ωB97M-V": 500.6, "PBE0-D3(BJ)": 517.7, "r²SCAN-D4": 521.9, "ωB97M(2)": 506.5, "CCSD(T)": 482.8}, {"member": "AlH2(OiPr)", "ωB97M-V": 248.6, "PBE0-D3(BJ)": 250.6, "r²SCAN-D4": 274.9, "ωB97M(2)": 251.1, "CCSD(T)": 251.7}, {"member": "GaH2(OiPr)", "ωB97M-V": 122.2, "PBE0-D3(BJ)": 127.8, "r²SCAN-D4": 147.9, "ωB97M(2)": 134.2, "CCSD(T)": 126.5}, {"member": "InH2(OiPr)", "ωB97M-V": 43.2, "PBE0-D3(BJ)": 38.7, "r²SCAN-D4": 55.1, "ωB97M(2)": 44.7, "CCSD(T)": 32.9}, {"member": "PH2(OiPr)", "ωB97M-V": 227.5, "PBE0-D3(BJ)": 212.6, "r²SCAN-D4": 210.2, "ωB97M(2)": 221.6, "CCSD(T)": 211.0}, {"member": "AsH2(OiPr)", "ωB97M-V": 129.8, "PBE0-D3(BJ)": 130.8, "r²SCAN-D4": 132.6, "ωB97M(2)": 139.1, "CCSD(T)": 127.6}, {"member": "SbH2(OiPr)", "ωB97M-V": 92.8, "PBE0-D3(BJ)": 91.9, "r²SCAN-D4": 93.7, "ωB97M(2)": 99.9, "CCSD(T)": 91.5}, {"member": "BiH2(OiPr)", "note": "BiH has a degenerate ground state, whose spin–orbit lowering (about 30 kJ/mol to first order) is treated only roughly, and may be missed in part or wholly. Every method shares that error.", "ωB97M-V": -1.7, "PBE0-D3(BJ)": 0.7, "r²SCAN-D4": 3.1, "ωB97M(2)": 4.4, "CCSD(T)": 0.0}], "agreement": {"margin": 4.0, "all methods": {"on_each_member's_sign": {"agree": 7, "disagree": 0, "too_close_to_tell": 1}, "on_each_pair's_order": {"agree": 27, "disagree": 1}}, "PBE0-D3(BJ) against ωB97M-V": {"on_each_member's_sign": {"agree": 7, "disagree": 0, "too_close_to_tell": 1}, "on_each_pair's_order": {"agree": 27, "disagree": 0, "too_close_to_tell": 1}, "mean_difference": 0.975, "mean_absolute_difference_as_percent_of_the_mean_size": 3.5, "mean_absolute_difference_in_changes_between_members_as_percent_of_their_mean_size": 5.8}, "r²SCAN-D4 against ωB97M-V": {"on_each_member's_sign": {"agree": 7, "disagree": 0, "too_close_to_tell": 1}, "on_each_pair's_order": {"agree": 27, "disagree": 1}, "mean_difference": 9.55, "mean_absolute_difference_as_percent_of_the_mean_size": 8.1, "mean_absolute_difference_in_changes_between_members_as_percent_of_their_mean_size": 9.9}, "ωB97M(2) against ωB97M-V": {"on_each_member's_sign": {"agree": 7, "disagree": 0, "too_close_to_tell": 1}, "on_each_pair's_order": {"agree": 28, "disagree": 0}, "mean_difference": 4.81, "mean_absolute_difference_as_percent_of_the_mean_size": 3.7, "mean_absolute_difference_in_changes_between_members_as_percent_of_their_mean_size": 3.6}, "CCSD(T) against ωB97M-V": {"on_each_member's_sign": {"agree": 7, "disagree": 0, "too_close_to_tell": 1}, "on_each_pair's_order": {"agree": 27, "disagree": 0, "too_close_to_tell": 1}, "mean_difference": -4.88, "mean_absolute_difference_as_percent_of_the_mean_size": 4.2, "mean_absolute_difference_in_changes_between_members_as_percent_of_their_mean_size": 5.8}}}, {"quantity": "the saddle point's enthalpy over the separate reactants at 298 K, in kJ/mol", "methods_and_checks": ["Single points, in Gaussian bases, on PBE0-D3(BJ) structures, with shared vibrational and spin–orbit terms. CCSD(T) is in a triple-zeta basis, with MP2's correction to quadruple zeta. A member may never have been made. The check that follows covers only the members that are marked as within it. A check on 9 measured activation energies (of β-hydride elimination from alkyls of B, Al and Ga, and of the decay of SiH4, Si2H6 and GeH4) missed its marks, as only 5 gave a saddle in PBE0. With ωB97M-V added for such saddles, 9 of the same cases give one, and ωB97M-V is off by a mean of 10 kJ/mol (6.3%), and most on Si2H6, whose saddle lies under its products. Its changes between like molecules are 83% off, and too few are clear for a verdict."], "members": [{"member": "BH2(OiPr)", "note": "In enthalpy the saddle lies below the separate products, so parting those takes more than this barrier. The DFT code warned of BH in r²SCAN-D4 (unstable start), so that method's value is less sure.", "ωB97M-V": 453.4, "PBE0-D3(BJ)": 451.3, "r²SCAN-D4": 447.9, "ωB97M(2)": 461.8, "CCSD(T)": 454.5}, {"member": "AlH2(OiPr)", "ωB97M-V": 295.7, "PBE0-D3(BJ)": 280.2, "r²SCAN-D4": 279.2, "ωB97M(2)": 299.4, "CCSD(T)": 295.6}, {"member": "GaH2(OiPr)", "ωB97M-V": 235.2, "PBE0-D3(BJ)": 223.2, "r²SCAN-D4": 217.7, "ωB97M(2)": 239.4, "CCSD(T)": 233.6}, {"member": "InH2(OiPr)", "ωB97M-V": 187.0, "PBE0-D3(BJ)": 170.0, "r²SCAN-D4": 162.2, "ωB97M(2)": 185.0, "CCSD(T)": 176.6}, {"member": "PH2(OiPr)", "note": "The saddle is a singlet, and leads to products of that spin or to their complex. Reaching the triplet product needs a change of spin, and a saddle in that spin may lie lower.", "ωB97M-V": 260.7, "PBE0-D3(BJ)": 254.7, "r²SCAN-D4": 249.4, "ωB97M(2)": 262.0, "CCSD(T)": 261.2}, {"member": "AsH2(OiPr)", "note": "The saddle is a singlet, and leads to products of that spin or to their complex. Reaching the triplet product needs a change of spin, and a saddle in that spin may lie lower.", "ωB97M-V": 208.4, "PBE0-D3(BJ)": 201.4, "r²SCAN-D4": 194.4, "ωB97M(2)": 207.6, "CCSD(T)": 203.4}, {"member": "SbH2(OiPr)", "note": "The saddle is a singlet, and leads to products of that spin or to their complex. Reaching the triplet product needs a change of spin, and a saddle in that spin may lie lower.", "ωB97M-V": 192.9, "PBE0-D3(BJ)": 183.0, "r²SCAN-D4": 176.6, "ωB97M(2)": 190.2, "CCSD(T)": 186.0}, {"member": "BiH2(OiPr)", "note": "The saddle is a singlet, and leads to products of that spin or to their complex. Reaching the triplet product needs a change of spin, and a saddle in that spin may lie lower. BiH has a degenerate ground state, whose spin–orbit lowering (about 30 kJ/mol to first order) is treated only roughly, and may be missed in part or wholly. Every method shares that error.", "ωB97M-V": 149.6, "PBE0-D3(BJ)": 140.6, "r²SCAN-D4": 135.4, "ωB97M(2)": 145.5, "CCSD(T)": 142.0}], "agreement": {"margin": 4.0, "all methods": {"on_each_member's_sign": {"agree": 8, "disagree": 0}, "on_each_pair's_order": {"agree": 28, "disagree": 0}}, "PBE0-D3(BJ) against ωB97M-V": {"on_each_member's_sign": {"agree": 8, "disagree": 0}, "on_each_pair's_order": {"agree": 28, "disagree": 0}, "mean_difference": -9.81, "mean_absolute_difference_as_percent_of_the_mean_size": 4.0, "mean_absolute_difference_in_changes_between_members_as_percent_of_their_mean_size": 5.8}, "r²SCAN-D4 against ωB97M-V": {"on_each_member's_sign": {"agree": 8, "disagree": 0}, "on_each_pair's_order": {"agree": 28, "disagree": 0}, "mean_difference": -15.0, "mean_absolute_difference_as_percent_of_the_mean_size": 6.1, "mean_absolute_difference_in_changes_between_members_as_percent_of_their_mean_size": 6.1}, "ωB97M(2) against ωB97M-V": {"on_each_member's_sign": {"agree": 8, "disagree": 0}, "on_each_pair's_order": {"agree": 28, "disagree": 0}, "mean_difference": 1.0, "mean_absolute_difference_as_percent_of_the_mean_size": 1.4, "mean_absolute_difference_in_changes_between_members_as_percent_of_their_mean_size": 4.9}, "CCSD(T) against ωB97M-V": {"on_each_member's_sign": {"agree": 8, "disagree": 0}, "on_each_pair's_order": {"agree": 28, "disagree": 0}, "mean_difference": -3.75, "mean_absolute_difference_as_percent_of_the_mean_size": 1.7, "mean_absolute_difference_in_changes_between_members_as_percent_of_their_mean_size": 5.0}}}]}